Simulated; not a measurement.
{"formula": "Cs3ClF2", "space_group": "P-3m1", "property": "electric field gradients and quadrupole couplings", "method": {"name": "r²SCAN+rVV10", "program": "dft", "known_error": "In our tests on 74 crystals, 83 quadrupole couplings of various elements lay typically 10% from the measured ones, and within 25% four times in five, though small ones can be far off."}, "notes": ["The gradients are for atoms at rest. Vzz is the tensor's principal value of largest size. A coupling is the size of eQVzz/h, for the isotope's tabulated quadrupole moment Q (Stone, IAEA, INDC(NDS)-0833, 2021). A site's number counts its element's sites in the structure's order.", "The remaining notes are on the crystal's structure and ground state.", "The gap of a halide in r²SCAN+rVV10 is typically 25 to 35% too narrow, by our tests."], "structure": {"cell": {"a": 4.384, "c": 10.985}, "sites": [["Cs", "1a", 0, 0, 0], ["Cs", "2d", "1/3", "2/3", 0.2952], ["Cl", "1b", 0, 0, 0.5], ["F", "2d", "1/3", "2/3", 0.8523]], "relaxed_in": "r²SCAN+rVV10", "starting_structure": "a calculated one from the Open Quantum Materials Database"}, "values": {"sites": {"Cs1": {"Vzz_1e21_V_per_m2": 4.99, "asymmetry": 0.0, "isotope": "133Cs", "quadrupole_coupling_size_MHz": 0.414, "highest_NQR_line_MHz": 0.089}, "Cs2": {"Vzz_1e21_V_per_m2": -2.81, "asymmetry": 0.0, "isotope": "133Cs", "quadrupole_coupling_size_MHz": 0.233, "highest_NQR_line_MHz": 0.05}, "Cl": {"Vzz_1e21_V_per_m2": 1.02, "asymmetry": 0.0, "Vzz_axis": "along c", "isotope": "35Cl", "quadrupole_coupling_size_MHz": 2.01, "highest_NQR_line_MHz": 1.0}, "F": {"Vzz_1e21_V_per_m2": -0.017, "asymmetry": 0.0}}}, "ground_state": {"method": "r²SCAN+rVV10", "program": "dft", "energy_above_hull_meV_per_atom": 32, "magnetic_order": "none"}, "notes_on_the_results": {"notes": ["By Löwdin's projections, Cl's p orbital along the axis of Vzz holds 1.80 electrons, and the two across it 1.83 each on average. These counts move charge from anions to cations, so they compare only between sites with like neighbours, and to about 0.03 electron. In our tests an imbalance of under 0.2 electron followed the gradient poorly."]}, "run_times": {"this_property": ["r²SCAN+rVV10 single point with electric field gradients (6 atoms, 243 k-points): 14 s on 4 vCPUs (Intel Xeon).", "r²SCAN+rVV10 single point (6 atoms, 243 k-points): 15 s on 4 vCPUs (Intel Xeon).", "Together these used 1.9 vCPU-minutes."]}}